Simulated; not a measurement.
{"title": "Electromigration: the electrons' wind on dissolved Ag as it jumps into a vacancy of Ir", "method": "Plane-wave PAW DFT, at 570 eV with a Fermi–Dirac smearing of 0.1 eV and no spin–orbit coupling, in a cell of 64 sites at the cold lattice. r²SCAN relaxed this named jump's ends, from shaken starts, and its path, by a nudged elastic band of five images, and searched its start and top for lower electronic states. Other routes through the crystal weren't searched here. On a spline through that band, and with no further relaxation, 9 images (half of them by symmetry) gave self-consistent Hamiltonians on 5×5×5 k-points, which the program projected on s, p and d orbitals on 2×2×2. The highest energy is that of a parabola through the top three. The wind is from our own script, and not from that program. It sets each Hamiltonian into the infinite crystal, solves for the scattered waves at the Fermi level (broadened by 0.06 eV) to all orders, fills them as a current would with one relaxation time for all, and sums their work on the atom and its yielding neighbours. Between images it interpolates the Hamiltonians by a cubic, and takes more points of that wherever the force peaks. PBEsol, RPBE and LAK take the same path, scaled to each one's own volume of the crystal, and start from the same spin state. This is a jump in the bulk, whereas atoms in a thin line mostly move along its boundaries and faces. LAK's energies aren't given.", "our tests": "From cells of 64 sites to ones of 108 or 125, r²SCAN's K changed by 1 to 11% for the own atoms of Al, Cu and Mo, by 9 µΩ·cm (over half of a value near zero) for Rh's, and by 40% for Ni in NiAl. From about 100 sites to twice as many, it changed by 7% for that jump and by 4% for one of Al in CuAl2. Twice as many images changed it by 2% or less for Mn in Cu and Nb in Al3Nb, by 3 and 12 µΩ·cm (17% and nearly all, of values near zero) for Ir in IrAl and Rh in RhSi, and by 6 to 48% for Co in Cu, Rh, Ir, W and Co2Si, whose electronic state seems to switch on the way. A band of 11 images changed it by at most 5% in five crooked jumps, and twice the broadening raised Mo's by 11%. On unrelaxed jumps in PBEsol, a rough second route through the program's own linear response gave the force at the top within about 15% in Cu and Al and 35% in Mo. The single relaxation time is untested, and matters most where electrons and holes nearly cancel.", "lab check": "This method missed its lab check. Against 14 firmly measured effective charges times resistivities, nearly all in noble or simple metals, the main method had the wrong sign in 1 (sodium, whose cold cell distorted), and erred by a factor of 1.7 on average, with a wrong sign counted as tenfold. Against 14 less certain ones it had the wrong sign in 4, and the factor was 3.3. In transition metals its sign was wrong in 3 of 4. Most measurements include the direct force, and laboratories differ severalfold. We found none for Ru, Mo, Rh, Ir, W or a compound.", "host": {"formula": "Ir", "structure": "fcc", "space group": "Fm-3m (225)", "a, b and c in r²SCAN, Å": [3.846, 3.846, 3.846]}, "jump": {"sites": "from the Ir site to another", "length, Å": 2.72, "in units of a, b and c": [0.0, 0.5, 0.5]}, "result": {"about": "K is the current's work over the whole jump, divided by the jump's length, the charge e and the current density. It's negative where the atom is pushed along the electrons' flow, towards the anode, and K over the metal's resistivity is the wind's part of this jump's effective charge Z*. The field's direct force isn't in it. An element's measured Z* combines all the jumps that carry it through the crystal, and a solute's also has the flow of vacancies around it.", "the wind's coefficient K, in µΩ·cm, for a current along the jump": {"r²SCAN": 0, "PBEsol": -1, "RPBE": 0, "LAK": -1}, "K with the Fermi level 0.05 eV lower and higher, in r²SCAN": [0, -1], "direction": "The direction is uncertain, as a value lies within 20 µΩ·cm of zero or changes sign with the Fermi level. K's real sign may be the opposite, since this method often had the wrong sign against the few, uncertain measurements in transition metals.", "the size of its mean force at 10 MA/cm², in r²SCAN, eV/µm": 0.0, "the highest energy over the start, with no current, eV": {"r²SCAN": 1.03, "PBEsol": 1.15, "RPBE": 0.96}, "rates": {"about": "The common logarithm of (kT/h) exp(−E/kT), per second, for this jump once the vacancy is there, with the highest energy as E. The prefactor is assumed, so it may be a power of ten or two off. In our tests, larger cells changed such barriers by up to 7%, or by up to about 2.5 powers of ten at 105 °C.", "105 °C": {"r²SCAN": -0.8, "PBEsol": -2.4, "RPBE": 0.1}, "400 °C": {"r²SCAN": 5.4, "PBEsol": 4.5, "RPBE": 6.0}}}, "along the path, in r²SCAN": {"the atom's progress along the jump at each image, Å": [0.15, 0.43, 0.73, 1.05, 1.36, 1.67, 1.99, 2.29, 2.57], "energy at each image, eV": [0.0, 0.18, 0.58, 0.92, 1.03, 0.92, 0.58, 0.18, 0.0], "K in each stretch between images, µΩ·cm": [-31, 1, 10, 15, 15, 10, 1, -31], "its nearest atoms in r²SCAN, Å": {"at the start": ["4 Ir at 2.72", "2 Ir at 2.75", "4 Ir at 2.82", "1 Ir at 2.90"], "at the top": ["4 Ir at 2.54", "3 Ir at 3.01", "1 Ir at 3.02"]}, "the whole defect's resistivity, µΩ·cm per at.%": {"by our script, with Ziman's formula, along the jump": {"at the start": 6.07, "at the middle image": 6.74}}}, "series": ["The electrons' wind on dissolved Ag in conductors for wiring", "The electrons' wind on atoms that jump 2.72 Å into a vacancy of Ir"], "structures, in r²SCAN": {"crystal": {"primitive vectors, Å": [[0.0, 1.9228, 1.9228], [1.9228, 0.0, 1.9228], [1.9228, 1.9228, 0.0]], "atoms, Å": ["Ir 0 0 0"], "supercell, in primitive vectors": [[4, 0, 0], [0, 4, 0], [0, 0, 4]]}, "the jump's two sites, Å": [[0.0, 0.0, 0.0], [0.0, 1.9228, 1.9228]], "the atom and its nearest at the start, from its first site": ["Ag 0 0.109 0.11", "Ir 1.983 1.966 -0.004", "Ir -1.983 -0.005 1.965", "Ir 1.983 -0.004 1.966", "Ir -1.983 1.966 -0.004", "Ir 0 -1.932 1.959", "Ir 0 1.959 -1.931", "Ir -1.934 -1.935 0.001", "Ir 1.935 -1.935 0.002", "Ir -1.934 0.001 -1.935", "Ir 1.935 0.001 -1.935", "Ir 0 -1.942 -1.941", "Ir -0.001 0.009 3.82", "Ir 0 3.82 0.009", "Ir 3.831 0 0", "Ir -3.831 0 0", "Ir 0 -3.828 -0.001", "Ir 0 -0.002 -3.828"], "the atom and its nearest at the top, from its first site": ["Ag 0 0.961 0.961", "Ir 2.089 1.984 -0.061", "Ir -2.089 -0.062 1.984", "Ir 2.09 -0.061 1.984", "Ir -2.09 1.984 -0.061", "Ir 0.001 1.929 -1.894", "Ir -0.001 -0.006 3.816", "Ir 0 -1.894 1.929", "Ir 0 3.817 -0.006", "Ir -1.9 -1.889 0.008", "Ir -1.901 0.008 -1.889", "Ir 1.9 3.812 1.915", "Ir 1.901 1.914 3.812", "Ir -1.901 1.914 3.812", "Ir -1.9 3.812 1.914", "Ir 1.901 0.008 -1.889", "Ir 1.9 -1.889 0.009", "Ir 0 3.809 3.809", "Ir 0 -1.886 -1.886"]}, "run_times": ["r²SCAN relaxation of the perfect crystal (1 atoms): 4 s on 8 vCPUs (AMD EPYC).", "r²SCAN relaxations and nudged elastic band in the DFT code (63 atoms): 3,284 s on 16 vCPUs (AMD EPYC).", "r²SCAN single points along a jump, with their models in local orbitals, in the DFT code (63 atoms): 2,580 s on 16 vCPUs (Intel Xeon).", "PBEsol stresses of the perfect crystal, for its volume, in the DFT code (1 atoms): 7 s on 8 vCPUs (AMD EPYC).", "PBEsol single points along a jump, with their models in local orbitals, in the DFT code (63 atoms): 1,010 s on 16 vCPUs (Intel Xeon 6975P-C).", "RPBE stresses of the perfect crystal, for its volume, in the DFT code (1 atoms): 7 s on 8 vCPUs (AMD EPYC).", "RPBE single points along a jump, with their models in local orbitals, in the DFT code (63 atoms): 1,263 s on 16 vCPUs (Intel Xeon).", "LAK stresses of the perfect crystal, for its volume, in the DFT code (1 atoms): 8 s on 8 vCPUs (AMD EPYC).", "LAK single points along a jump, with their models in local orbitals, in the DFT code (63 atoms): 2,554 s on 16 vCPUs (Intel Xeon).", "r²SCAN residual resistivity in the DFT code (63 atoms): 200 s on 16 vCPUs (AMD EPYC)."]}